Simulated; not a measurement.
{"title": "Selective deposition: binding and first reactions of SiH₃(NSi₂H₆) [trisilylamine] on Si(100)-(2×1), with one H on each dimer atom", "notation": "A star marks what is bound to the surface. NSi₂H₆ is disilylamido.", "series": [{"series": "Selective deposition: SiH₃(NSi₂H₆) [trisilylamine] on each surface", "what_changes": "the surface"}, {"series": "Selective deposition: each precursor on Si(100)-(2×1), with one H on each dimer atom", "what_changes": "the precursor"}], "method": {"slab": "The slab was cut from the bulk crystal, with 7 atomic layers and an H-capped back. The lowest 2 layers and their H are held. For this record DFT relaxed all but the 32 held atoms of the slab's 80 (Si₅₆H₂₄), in a periodic cell of 10.87 by 10.87 Å at 90° (1.18 nm²) that is 30 Å high.", "dft": "Plane-wave PAW DFT, with a cutoff of 510 eV (around which the plane waves fade out), a 2×2 mesh of k-points shifted from Γ by 0.5 and 0.5 of a step, Gaussian smearing of 0.01 eV and a dipole correction. Each gas is one molecule in a box, at the same cutoff. Structures were converged on r²SCAN+rVV10's own forces, to 0.03 eV/Å unless a doubt says otherwise, by our optimiser, in which a learned potential only chooses the next point. Each energy is then a single point with a search for lower electronic states, magnetic ones included. The values in HSE06-D3(BJ), optB88-vdW, rev-vdW-DF2 and ωB97M-V are such single points on r²SCAN+rVV10's structures, and not those methods' own minima or saddles.", "search_for_poses": "Poses of the whole molecule were proposed by the learned potential PET-MAD-S 1.6.0 and another learned potential, from 240 starts and by brief heating. DFT relaxed 6 of the lowest. The bound state is the lowest that stayed whole, of those and of the reactions' own starts, and a lower one may exist.", "search_for_reactions": "The sorts of reaction were chosen by rule, from the molecule's groups and the face's sites. Each was searched with the potential PET-MAD (PET-MAD-S 1.6, learned from r²SCAN without spin), with D3(BJ) added, from many docked starts at a few sites of each kind and from the lowest poses, by climbing from half-made bonds and by driving them. A second search with a learned potential proposed further paths. DFT followed the likeliest paths of the likeliest sorts, going by their tops and by how firmly their products are held. A product is its own path's, and a lower one may lie at another site. A saddle has a negative curvature in DFT, and was followed down on both sides. No barrier was searched for between the gas, the bound state and a path's own start. A lower path, or another reaction altogether, may exist.", "warnings": "The optimiser's points go through the program's interface for dynamics, which can warn of a trajectory's energy whenever the search jumps to an unrelated structure. A real change of electronic state at a given structure shows against its single point, and is then listed as a doubt.", "states": "All of these are r²SCAN+rVV10's, unless a key names another method. An atom's number is its place in the cell, and a bonded neighbour is any atom within about 1.3 times the sum of the covalent radii, which at a saddle can be a mere contact. Energies count from the surface before the step, with any arriving gas far away. An imaginary wavenumber is from DFT's curvature along a direction that the optimiser's model gave, so its size is a lower limit. Bader's charges are left out where their basins were doubtful, and on a slab with covalent bonds between like atoms, where their signs can mislead. Löwdin's are on another scale, and are too positive by the electrons that their orbitals miss, as their mean shows. A slab's gap and edges are those of the whole thin slab at its k-points, surface states and underside included, so they aren't the material's own. Those points omit Γ, so they can overstate even the slab's gap, and serve only to compare states. Where a molecule has no bound empty level, its LUMO is a state of its box. The dipole is the whole cell's, and is positive where its positive end is on top. Lists of vibrations hold the other atoms still, and so can give a smaller imaginary one. Positions are those of the molecule and the atoms that hold it, with the vacuum along +z."}, "known_errors": ["This method's transition states missed our check against measurements: r²SCAN+rVV10 put 18 of 19, mostly of small molecules on silicon and metals, lower against the gas than experiments do, and was off by 0.38 eV on average (76% of their mean size, or 3.7 decades in a rate at 250 °C), and rev-vdW-DF2 by 0.30 eV (59%). A second check judged r²SCAN+rVV10's mean errors by pass marks that we fixed beforehand. Its measurements are mostly of small molecules, and its desorptions mostly of weakly bound ones, near 200 K. The 55 free-energy barriers to desorption from metals were 22% off, mostly too high, which passes, but is no better than guessing one value for all (rev-vdW-DF2 was 30% off, mostly too low, and misses). Without Au and Ag r²SCAN+rVV10's error is 32%, which would miss. The 31 on bare oxides and graphite were 18% off, which passes (rev-vdW-DF2 was 29% off, and misses). The 20 prefactors of desorption were 1.5 decades off, mostly too high, which only just passes, but is no better than guessing one value for all. The 16 free-energy barriers to a first reaction on metals were 26% off, mostly too low, which misses (rev-vdW-DF2 was 26% off, mostly too low, and misses). The 14 free-energy barriers to a layer's decomposition on metals were 51% off, mostly too high, which misses, and is no better than guessing one value for all (rev-vdW-DF2 was 50% off, and misses). The worst was four times too high, in a perfect layer that left its fragments no free site, and 3 more layers gave no value. The 10 chances that a precursor reacts at a collision were 4.2 decades off, too high in 8, which misses, and is no better than guessing one value for all (rev-vdW-DF2 was 4.0 decades off, too high in 8, and misses). About half of those references are our estimates from the dose that saturates a face, whereas the calculation is for its best site. The 12 chances that H₂ or CH₄ reacts at a collision with a metal were 1.6 decades off, too high in 12, which passes (rev-vdW-DF2 was 1.0 decades off, too high in 10, and passes). The 43 full layers' densities were 27% off, which misses. On metals the outcome was right for 42 of 43 molecules that react on heating, and 18 of 27 that leave whole, which misses. Another 5 of its slowest cases hadn't ended. No rate was checked for a precursor of Mo, Ru or Hf, on a native oxide, or for any precursor on a layer.", "In r²SCAN+rVV10, 39 bound states moved by 0.02 eV on average (1% of the binding), and by 0.2 eV at most. The tops of 34 fastest reactions moved by 0.11 eV (11% of the barrier): four were lower by 0.1 to 0.5 eV, and three were higher, the worst by 0.8 and 1.2 eV. Once a slower reaction's top fell by 0.5 eV, which made it the fastest. Both searches share their potentials and their rules for sites, so they can miss the same path.", "Outside the rates, energies are electronic ones, extrapolated to no smearing, with no zero-point, thermal or entropy terms and no spin–orbit coupling. They hold for this slab and coverage, and the slab's size wasn't varied for this case.", "The face is one ideal slab, without steps, defects or impurities other than any that its description names, and it carries one such molecule in each cell.", "These are calculated steps on ideal slabs, and no forecast of whether or where a film grows, even where the methods agree. A rule that we built on such steps called 22 of 50 published cases of selective deposition rightly (44%), where always saying “no selectivity” gets 25.", "Our H-terminated Si(100) is taken to keep all its H, but a dimer's loss of H₂ costs only 2.2 eV on average in r²SCAN+rVV10. So a hot face has some bare dimers, whose reactions are left out, and can outweigh those that are given."], "doubts": ["This is the flat monohydride, whereas a wafer that was last cleaned in HF is rougher and richer in H."], "binding": {"value": {"quantity": "adsorption energy, which is negative where it binds. With its sign turned it's the barrier to desorption, if none lies in the way of adsorption", "eV": {"r²SCAN+rVV10": -0.42, "HSE06-D3(BJ)": -0.64, "optB88-vdW": -0.58, "rev-vdW-DF2": -0.44, "ωB97M-V": -0.58}, "agreement": "The slab's 5 methods with dispersion agree on the sign, and span 0.22 eV, or 52% of r²SCAN+rVV10's value."}, "relaxed_poses_above_the_lowest_in_r²SCAN+rVV10_eV": "0.00, 0.00, 0.02, 0.02, 0.02, 0.02. These are the relaxations' own energies, before any search for a lower magnetic state.", "held_by": "no bond or hydrogen bond, going by distances", "shortest_distances_Å": {"its Si to the face's H": 2.85}, "states": {"the surface alone": {"bonded_neighbours_Å": {"H73": "Si49 1.49", "H75": "Si51 1.49"}, "loewdin_charges_e": {"H73": -0.04, "H75": -0.04, "mean of all atoms": 0.04}, "gap_eV": {"r²SCAN+rVV10": 1.69, "HSE06-D3(BJ)": 2.12}, "band_edges_from_the_vacuum_eV": {"r²SCAN+rVV10": {"highest_filled": -5.24, "lowest_empty": -3.56}, "HSE06-D3(BJ)": {"highest_filled": -5.49, "lowest_empty": -3.37}}, "dipole_e_Å": 0.04}, "the free molecule": {"bonded_neighbours_Å": {"Si81": "H84 1.48, H83 1.48, H82 1.48, N86 1.73", "Si85": "H90 1.48, H89 1.48, H88 1.48, N86 1.73", "Si87": "H93 1.48, H91 1.48, H92 1.48, N86 1.73"}, "loewdin_charges_e": {"Si81": 0.87, "Si85": 0.87, "Si87": 0.87, "mean of all atoms": 0.05}, "homo_lumo_gap_eV": {"r²SCAN+rVV10": 5.72, "HSE06-D3(BJ)": 6.39}}, "the bound molecule": {"bonded_neighbours_Å": {"H73": "Si49 1.49", "H75": "Si51 1.49", "Si81": "H84 1.48, H83 1.48, H82 1.49, N86 1.73", "Si85": "H90 1.48, H88 1.48, H89 1.49, N86 1.74", "Si87": "H91 1.48, H93 1.48, H92 1.49, N86 1.73"}, "loewdin_charges_e": {"H73": -0.06, "H75": -0.07, "Si81": 0.85, "Si85": 0.85, "Si87": 0.83, "mean of all atoms": 0.04}, "gap_eV": {"r²SCAN+rVV10": 1.68, "HSE06-D3(BJ)": 2.11}, "dipole_e_Å": 0.04}}, "vibrations": {"method": "r²SCAN+rVV10, harmonic, with imaginary wavenumbers written as negative", "moving_atoms": "H9NSi3", "zero_point_energy_less_the_reactants_eV": 0.03, "wavenumbers_per_cm": [2232, 2225, 2220, 2215, 2211, 2208, 2206, 2182, 2166, 1018, 1007, 985, 966, 959, 948, 942, 940, 932, 929, 919, 741, 709, 699, 693, 686, 646, 491, 232, 210, 199, 196, 169, 123, 87, 68, 53, 43, 29, 23]}, "positions_Å": "Si49 3.23 4.91 14.94; Si51 2.21 11.39 14.93; H73 2.86 5.26 16.35; H75 2.61 11.02 16.32; Si81 0.58 9.93 18.76; H82 0.11 10.80 17.64; H83 0.62 10.75 19.99; H84 -0.39 8.82 18.92; Si85 3.54 10.26 18.90; N86 2.16 9.29 18.47; Si87 2.46 7.79 17.65; H88 4.06 9.90 20.25; H89 4.63 10.04 17.91; H90 3.15 11.69 18.90; H91 1.33 6.86 17.89; H92 2.62 7.98 16.19; H93 3.72 7.21 18.17"}, "reactions": [{"sort": "exchange of its NSi₂H₆ with the face's Si–H", "equation": "Si–H* + SiH₃(NSi₂H₆) → Si–SiH₃* + disilazane", "reacting_bonds": {"where_the_path's_search_began": "at a SiH bonded to three Si, with that group's own hydrogen", "bonds_to_form": ["H79–N86", "Si81–Si55"], "bonds_to_break": ["Si55–H79"], "bonds_free_to_break_or_stay": ["Si81–N86"]}, "outcome": "One saddle was found on the path.", "clusters": "A value “on a cluster” is the slab's in ωB97M-V, plus the named method's less ωB97M-V's on H19NSi7, which is cut from each structure around the reacting atoms, with H on its 8 cut bonds. A gas is its own cluster. Those runs are the DFT code's, all-electron and scalar-relativistic, with the functionals in x2c-TZVPPall with added diffuse functions, and with no counterpoise correction. CCSD(T) is on restricted Hartree–Fock orbitals, with a frozen core and frozen natural orbitals, in x2c-TZVPPall, and MP2 adds the step to x2c-QZVPPall with diffuse functions, without extrapolating. Whatever the cluster leaves out, such as most of a molecule's binding by dispersion, stays the hybrid's. As a test of the cut, the change from r²SCAN+rVV10 to ωB97M-V in the barrier differs by 0.01 eV between cluster and slab, or 1% of that value.", "values": [{"quantity": "barrier, from the bound molecule to the highest saddle", "eV": {"r²SCAN+rVV10": 1.66, "HSE06-D3(BJ)": 1.5, "optB88-vdW": 1.65, "rev-vdW-DF2": 1.53, "ωB97M-V": 1.82}, "agreement": "The slab's 5 methods with dispersion span 0.32 eV, or 19% of r²SCAN+rVV10's value."}, {"quantity": "energy of the highest saddle, from the reactants apart", "eV": {"r²SCAN+rVV10": 1.24, "CCSD(T) on a cluster": 1.28, "HSE06-D3(BJ)": 0.86, "optB88-vdW": 1.07, "rev-vdW-DF2": 1.09, "ωB97M-V": 1.24}, "agreement": "The slab's 5 methods with dispersion agree on the sign, and span 0.38 eV, or 31% of r²SCAN+rVV10's value."}, {"quantity": "reaction energy with all the products on the surface, from the reactants apart", "eV": {"r²SCAN+rVV10": -0.04, "CCSD(T) on a cluster": -0.07, "HSE06-D3(BJ)": -0.34, "optB88-vdW": -0.17, "rev-vdW-DF2": -0.09, "ωB97M-V": -0.07}, "agreement": "The slab's 5 methods with dispersion agree on the sign, and span 0.30 eV, about a value near zero."}, {"quantity": "reaction energy with the by-product in the gas, from the reactants apart", "eV": {"r²SCAN+rVV10": 0.24, "CCSD(T) on a cluster": 0.28, "HSE06-D3(BJ)": 0.06, "optB88-vdW": 0.2, "rev-vdW-DF2": 0.18, "ωB97M-V": 0.29}, "agreement": "The slab's 5 methods with dispersion agree on the sign, and span 0.23 eV, or 96% of r²SCAN+rVV10's value."}, {"quantity": "desorption energy of the by-product, which includes the surface's relaxation afterwards, with no barrier searched for", "eV": {"r²SCAN+rVV10": 0.28, "CCSD(T) on a cluster": 0.35, "HSE06-D3(BJ)": 0.4, "optB88-vdW": 0.37, "rev-vdW-DF2": 0.27, "ωB97M-V": 0.36}, "agreement": "The slab's 5 methods with dispersion agree on the sign, and span 0.13 eV, or 46% of r²SCAN+rVV10's value."}], "states": [{"state": "the path's start", "is": "a minimum", "energy_eV": -0.42, "lengths_Å": {"H79–N86": 2.79, "Si81–Si55": 4.33, "Si55–H79": 1.49, "Si81–N86": 1.74}, "bonded_neighbours_Å": {"Si55": "H79 1.49, Si42 2.35, Si47 2.35, Si54 2.41", "H79": "Si55 1.49", "Si81": "H82 1.48, H84 1.48, H83 1.49, N86 1.74", "N86": "Si85 1.73, Si87 1.73, Si81 1.74"}, "loewdin_charges_e": {"Si55": 0.16, "H79": -0.07, "Si81": 0.85, "N86": -1.01, "mean of all atoms": 0.04}, "gap_eV": {"r²SCAN+rVV10": 1.68, "HSE06-D3(BJ)": 2.12}, "dipole_e_Å": 0.04}, {"state": "the saddle", "is": "a saddle", "energy_eV": 1.24, "lengths_Å": {"H79–N86": 1.06, "Si81–Si55": 3.08, "Si55–H79": 2.31, "Si81–N86": 1.86}, "angles_deg": {"Si55–H79–N86": 139, "Si81–N86–H79": 96, "H79–Si55–Si81": 46, "N86–Si81–Si55": 76}, "imaginary_wavenumber_per_cm": 101, "bonded_neighbours_Å": {"Si55": "Si42 2.37, Si47 2.37, Si54 2.42", "H79": "N86 1.06", "Si81": "H82 1.47, H83 1.47, H84 1.50, N86 1.86", "N86": "H79 1.06, Si85 1.81, Si87 1.83, Si81 1.86"}, "loewdin_charges_e": {"Si55": -0.29, "H79": 0.3, "Si81": 0.72, "N86": -0.84, "mean of all atoms": 0.04}, "gap_eV": {"r²SCAN+rVV10": 1.58, "HSE06-D3(BJ)": 1.98}, "dipole_e_Å": 0.79}, {"state": "the path's end", "is": "a minimum", "energy_eV": -0.04, "lengths_Å": {"H79–N86": 1.01, "Si81–Si55": 2.34, "Si55–H79": 5.7, "Si81–N86": 4.19}, "bonded_neighbours_Å": {"Si55": "Si81 2.34, Si47 2.36, Si42 2.36, Si54 2.41", "H79": "N86 1.01", "Si81": "H84 1.49, H83 1.49, H82 1.49, Si55 2.34", "N86": "H79 1.01, Si87 1.72, Si85 1.72"}, "loewdin_charges_e": {"Si55": 0.01, "H79": 0.34, "Si81": 0.4, "N86": -0.96, "mean of all atoms": 0.04}, "gap_eV": {"r²SCAN+rVV10": 1.69, "HSE06-D3(BJ)": 2.12}, "dipole_e_Å": -0.02}, {"state": "the surface after the step", "is": "a minimum", "lengths_Å": {"Si81–Si55": 2.34}, "bonded_neighbours_Å": {"Si55": "Si81 2.34, Si42 2.36, Si47 2.36, Si54 2.41", "Si81": "H84 1.49, H82 1.49, H83 1.49, Si55 2.34"}, "loewdin_charges_e": {"Si55": 0.0, "Si81": 0.41, "mean of all atoms": 0.04}, "gap_eV": {"r²SCAN+rVV10": 1.69, "HSE06-D3(BJ)": 2.13}, "band_edges_from_the_vacuum_eV": {"r²SCAN+rVV10": {"highest_filled": -5.26, "lowest_empty": -3.56}, "HSE06-D3(BJ)": {"highest_filled": -5.51, "lowest_empty": -3.38}}, "dipole_e_Å": 0.03}, {"state": "the leaving gas", "is": "a molecule of Si₂NH₇", "lengths_Å": {"H79–N86": 1.01}, "bonded_neighbours_Å": {"H79": "N86 1.01", "N86": "H79 1.01, Si85 1.72, Si87 1.72"}, "loewdin_charges_e": {"H79": 0.34, "N86": -0.97, "mean of all atoms": 0.05}, "homo_lumo_gap_eV": {"r²SCAN+rVV10": 5.85, "HSE06-D3(BJ)": 6.37}}], "vibrations_at_its_top": {"method": "r²SCAN+rVV10, harmonic, with imaginary wavenumbers written as negative", "moving_atoms": "H10NSi4", "zero_point_energy_less_the_reactants_eV": 0.08, "wavenumbers_per_cm": [2736, 2292, 2283, 2276, 2271, 2266, 2254, 2250, 2247, 2112, 1175, 1001, 990, 948, 944, 939, 922, 907, 899, 885, 843, 791, 780, 747, 648, 633, 596, 563, 548, 455, 352, 334, 293, 278, 246, 243, 175, 166, 133, 102, 72, 58, 29, 23, -109]}, "positions_Å": {"the saddle": "Si42 6.92 9.47 13.76; Si47 9.56 12.09 13.72; Si54 10.32 8.71 14.95; Si55 8.62 10.42 15.11; H79 9.18 11.69 16.96; Si81 7.22 10.99 17.80; H82 7.54 9.56 17.92; H83 6.18 11.42 16.84; H84 6.74 11.42 19.15; Si85 9.73 11.92 19.30; N86 8.72 12.10 17.82; Si87 8.34 13.84 17.38; H88 9.62 10.51 19.74; H89 11.11 12.28 18.93; H90 9.19 12.84 20.33; H91 8.17 13.82 15.92; H92 7.10 14.16 18.12; H93 9.48 14.64 17.87", "the surface after the step": "Si42 6.87 9.43 13.72; Si47 9.59 12.15 13.73; Si54 10.36 8.66 14.94; Si55 8.66 10.36 14.95; Si81 8.10 10.88 17.16; H82 7.70 9.64 17.87; H83 6.96 11.84 17.21; H84 9.26 11.48 17.86"}}, {"sort": "a swap of its NSi₂H₆ for the hydrogen of the face's Si–H", "equation": "Si–H* + SiH₃(NSi₂H₆) → Si–NSi₂H₆* + SiH₄", "reacting_bonds": {"where_the_path's_search_began": "at a SiH bonded to three Si", "bonds_to_form": ["Si55–N86", "Si81–H79"], "bonds_to_break": ["Si55–H79"], "bonds_free_to_break_or_stay": ["Si81–N86"]}, "outcome": "One saddle was found on the path.", "doubts": ["Some of these results are doubtful; see the notes after them."], "clusters": "A value “on a cluster” is the slab's in ωB97M-V, plus the named method's less ωB97M-V's on H19NSi7, which is cut from each structure around the reacting atoms, with H on its 8 cut bonds. A gas is its own cluster. Those runs are the DFT code's, all-electron and scalar-relativistic, with the functionals in x2c-TZVPPall with added diffuse functions, and with no counterpoise correction. CCSD(T) is on restricted Hartree–Fock orbitals, with a frozen core and frozen natural orbitals, in x2c-TZVPPall, and MP2 adds the step to x2c-QZVPPall with diffuse functions, without extrapolating. Whatever the cluster leaves out, such as most of a molecule's binding by dispersion, stays the hybrid's. As a test of the cut, the change from r²SCAN+rVV10 to ωB97M-V in the reaction energy differs by 0.11 eV between cluster and slab, or 87% of that value.", "values": [{"quantity": "barrier, from the bound molecule to the highest saddle", "eV": {"r²SCAN+rVV10": 1.67, "HSE06-D3(BJ)": 1.54, "optB88-vdW": 1.69, "rev-vdW-DF2": 1.58, "ωB97M-V": 1.74}, "agreement": "The slab's 5 methods with dispersion span 0.20 eV, or 12% of r²SCAN+rVV10's value."}, {"quantity": "energy of the highest saddle, from the reactants apart", "eV": {"r²SCAN+rVV10": 1.25, "CCSD(T) on a cluster": 1.27, "HSE06-D3(BJ)": 0.9, "optB88-vdW": 1.11, "rev-vdW-DF2": 1.14, "ωB97M-V": 1.16}, "agreement": "The slab's 5 methods with dispersion agree on the sign, and span 0.35 eV, or 28% of r²SCAN+rVV10's value."}, {"quantity": "reaction energy with all the products on the surface, from the reactants apart", "eV": {"r²SCAN+rVV10": -0.28, "CCSD(T) on a cluster": -0.44, "HSE06-D3(BJ)": -0.57, "optB88-vdW": -0.46, "rev-vdW-DF2": -0.34, "ωB97M-V": -0.47}, "agreement": "The slab's 5 methods with dispersion agree on the sign, and span 0.29 eV, or 104% of r²SCAN+rVV10's value."}, {"quantity": "reaction energy with the by-product in the gas, from the reactants apart", "eV": {"r²SCAN+rVV10": -0.13, "CCSD(T) on a cluster": -0.25, "HSE06-D3(BJ)": -0.34, "optB88-vdW": -0.25, "rev-vdW-DF2": -0.18, "ωB97M-V": -0.26}, "agreement": "The slab's 5 methods with dispersion agree on the sign, and span 0.21 eV, or 162% of r²SCAN+rVV10's value."}, {"quantity": "desorption energy of the by-product, which includes the surface's relaxation afterwards, with no barrier searched for", "eV": {"r²SCAN+rVV10": 0.15, "CCSD(T) on a cluster": 0.19, "HSE06-D3(BJ)": 0.23, "optB88-vdW": 0.22, "rev-vdW-DF2": 0.15, "ωB97M-V": 0.21}, "agreement": "The slab's 5 methods with dispersion agree on the sign, and span 0.08 eV, or 53% of r²SCAN+rVV10's value."}], "notes": ["Where two minima follow each other on the path, the saddle between them wasn't located. They can differ in conformation or in bonding."], "states": [{"state": "the saddle", "is": "a saddle", "energy_eV": 1.25, "lengths_Å": {"Si55–N86": 2.12, "Si81–H79": 2.01, "Si55–H79": 1.58, "Si81–N86": 1.83}, "angles_deg": {"H79–Si55–N86": 75, "Si81–N86–Si55": 98, "Si55–H79–Si81": 112, "N86–Si81–H79": 73}, "imaginary_wavenumber_per_cm": 93, "bonded_neighbours_Å": {"Si55": "H79 1.58, N86 2.12, Si54 2.39, Si42 2.40, Si47 2.52", "H79": "Si55 1.58", "Si81": "H84 1.48, H82 1.48, H83 1.50, N86 1.83", "N86": "Si85 1.79, Si87 1.79, Si81 1.83, Si55 2.12"}, "loewdin_charges_e": {"Si55": 0.35, "H79": -0.17, "Si81": 0.77, "N86": -0.93, "mean of all atoms": 0.04}, "gap_eV": {"r²SCAN+rVV10": 1.56, "HSE06-D3(BJ)": 1.96}, "dipole_e_Å": 0.33}, {"state": "the path's end", "is": "a minimum", "energy_eV": -0.28, "lengths_Å": {"Si55–N86": 1.75, "Si81–H79": 1.48, "Si55–H79": 4.36, "Si81–N86": 4.04}, "bonded_neighbours_Å": {"Si55": "N86 1.75, Si42 2.38, Si47 2.38, Si54 2.40", "H79": "Si81 1.48", "Si81": "H79 1.48, H83 1.48, H84 1.48, H82 1.48", "N86": "Si87 1.73, Si85 1.74, Si55 1.75"}, "loewdin_charges_e": {"Si55": 0.48, "H79": -0.09, "Si81": 0.54, "N86": -0.98, "mean of all atoms": 0.04}, "gap_eV": {"r²SCAN+rVV10": 1.64, "HSE06-D3(BJ)": 2.08}, "dipole_e_Å": 0.07}, {"state": "the surface after the step", "is": "a minimum", "lengths_Å": {"Si55–N86": 1.75}, "bonded_neighbours_Å": {"Si55": "N86 1.75, Si42 2.37, Si47 2.38, Si54 2.41", "N86": "Si87 1.73, Si85 1.74, Si55 1.75"}, "loewdin_charges_e": {"Si55": 0.48, "N86": -0.98, "mean of all atoms": 0.04}, "gap_eV": {"r²SCAN+rVV10": 1.64, "HSE06-D3(BJ)": 2.07}, "band_edges_from_the_vacuum_eV": {"r²SCAN+rVV10": {"highest_filled": -5.15, "lowest_empty": -3.51}, "HSE06-D3(BJ)": {"highest_filled": -5.4, "lowest_empty": -3.33}}, "dipole_e_Å": 0.09}], "notes_on_the_results": {"doubts": ["Si55–H79 parted between intermediate 1 and the path's end, where no saddle was located, so the saddles given are those of other parts of the step."]}}, {"sort": "scission of its Si–NSi₂H₆ bond", "equation": "SiH₃(NSi₂H₆) → SiH₃* + NSi₂H₆*, opening one of the face's Si–Si bonds", "reacting_bonds": {"where_the_path's_search_began": "with the molecule's Si brought to a SiH bonded to three Si, and its N to a SiH bonded to three Si, across the bond between those", "bonds_to_form": ["Si81–Si49", "N86–Si52"], "bonds_to_break": ["Si81–N86", "Si49–Si52"]}, "outcome": "One saddle was found on the path.", "values": [{"quantity": "barrier, from the bound molecule to the highest saddle", "eV": {"r²SCAN+rVV10": 1.88, "HSE06-D3(BJ)": 1.74, "optB88-vdW": 1.85, "rev-vdW-DF2": 1.77, "ωB97M-V": 1.89}, "agreement": "The slab's 5 methods with dispersion span 0.15 eV, or 8% of r²SCAN+rVV10's value."}, {"quantity": "energy of the highest saddle, from the reactants apart", "eV": {"r²SCAN+rVV10": 1.46, "HSE06-D3(BJ)": 1.1, "optB88-vdW": 1.27, "rev-vdW-DF2": 1.33, "ωB97M-V": 1.3}, "agreement": "The slab's 5 methods with dispersion agree on the sign, and span 0.36 eV, or 25% of r²SCAN+rVV10's value."}, {"quantity": "reaction energy with all the products on the surface, from the reactants apart", "eV": {"r²SCAN+rVV10": -0.06, "HSE06-D3(BJ)": -0.38, "optB88-vdW": -0.25, "rev-vdW-DF2": -0.09, "ωB97M-V": -0.25}, "agreement": "The slab's 5 methods with dispersion agree on the sign, and span 0.32 eV, about a value near zero."}], "notes": ["HSE06-D3(BJ)'s values are less sure, since the program warned of the saddle (dispersion reference change)."], "states": [{"state": "the saddle", "is": "a saddle", "energy_eV": 1.46, "lengths_Å": {"Si81–Si49": 2.7, "N86–Si52": 1.88, "Si81–N86": 1.91, "Si49–Si52": 3.48}, "angles_deg": {"N86–Si81–Si49": 96, "Si52–Si49–Si81": 62, "Si81–N86–Si52": 118, "Si49–Si52–N86": 74}, "imaginary_wavenumber_per_cm": 152, "bonded_neighbours_Å": {"Si49": "H73 1.51, Si41 2.36, Si48 2.37, Si81 2.70", "Si52": "H76 1.51, N86 1.88, Si43 2.34, Si44 2.36", "Si81": "H83 1.48, H82 1.49, H84 1.51, N86 1.91, Si49 2.70", "N86": "Si85 1.82, Si87 1.84, Si52 1.88, Si81 1.91"}, "loewdin_charges_e": {"Si49": -0.09, "Si52": 0.46, "Si81": 0.65, "N86": -0.88, "mean of all atoms": 0.04}, "gap_eV": {"r²SCAN+rVV10": 1.67, "HSE06-D3(BJ)": 2.1}, "dipole_e_Å": 0.32}, {"state": "the path's end", "is": "a minimum", "energy_eV": -0.06, "lengths_Å": {"Si81–Si49": 2.34, "N86–Si52": 1.74, "Si81–N86": 3.95, "Si49–Si52": 4.6}, "bonded_neighbours_Å": {"Si49": "H73 1.50, Si81 2.34, Si48 2.35, Si41 2.36", "Si52": "H76 1.50, N86 1.74, Si43 2.36, Si44 2.36", "Si81": "H84 1.48, H83 1.48, H82 1.49, Si49 2.34", "N86": "Si85 1.73, Si52 1.74, Si87 1.74"}, "loewdin_charges_e": {"Si49": 0.1, "Si52": 0.6, "Si81": 0.4, "N86": -0.99, "mean of all atoms": 0.04}, "gap_eV": {"r²SCAN+rVV10": 1.72, "HSE06-D3(BJ)": 2.16}, "dipole_e_Å": 0.1}]}], "other_sorts_that_were_searched": [{"sort": "exchange of its H with the face's Si–H", "equation": "Si–H* + SiH₃(NSi₂H₆) → Si–SiH₂(NSi₂H₆)* + H₂", "outcome": "The potential ranked it behind those above, so DFT didn't follow it."}], "rates": {"about": "Rates are by transition-state theory, from each named method's energies on r²SCAN+rVV10's structures, with a value for each temperature. The spread is the range of the methods' logarithms. rev-vdW-DF2 and optB88-vdW are close kin, so their agreement shows little. Gases are ideal, with their translation, rigid rotation, symmetry number and spin. Calculated vibrations are r²SCAN+rVV10's harmonic ones, of the whole molecule and of the surface's light atoms that it engages. A small imaginary one counts as real, and any under 50 cm⁻¹ is raised to that. Estimated vibrations come from a rule of ours, which turns a gas's rigid motions into soft vibrations and is fitted to calculated ones, so their prefactors are only typical ones. On 919 calculated states, most of them outside that fit, it misses the free energy's thermal part by 12% on average (about 13-fold in a rate at 280 °C), and by far more with bulky ligands, so it's shifted to match a like calculated state where there is one. Every site is taken to cover 0.2 nm², to match the calculated one, to ignore its neighbours and to trap each molecule that strikes it while it's empty. Desorption follows from that by detailed balance. “At once” marks a constant over kT/h, about 10¹³ s⁻¹, where this theory fails and no spread is given. A reaction's rate is how fast an unreacted site is converted for good, if that were its only reaction. A product can fall back until its by-product leaves, or until a further step uses it up, which is assumed to take a second. Only the time that a site spends unreacted is counted, so a rate can exceed that step's. The rate includes the wait for a molecule, so it can't exceed the collisions, and methods that all reach that limit may still differ on the barrier. Tunnelling, other conformers and a weakly bound molecule's free gliding are left out, so the spread isn't the whole error. These are single steps on an ideal face, and not rates of growth.", "celsius": [150, 250, 350, 450], "gas_pressure_Pa": 10, "log10_collisions_with_a_site_per_second": [4.4, 4.3, 4.3, 4.3], "the_whole_molecule": {"vibrations": "calculated", "entropy_of_adsorption_J_per_mol_K_at_250_C_and_1_bar": -169, "desorption": {"log10_rate_constant_per_second": {"r²SCAN+rVV10": ["at once", "at once", "at once", "at once"], "rev-vdW-DF2": ["at once", "at once", "at once", "at once"], "optB88-vdW": [11.3, 12.4, "at once", "at once"], "HSE06-D3(BJ)": [10.6, 11.9, 12.7, "at once"], "ωB97M-V": [11.3, 12.4, "at once", "at once"]}}, "log10_share_of_sites_taken_if_it_did_not_react": {"r²SCAN+rVV10": [-8.8, -9.6, -10.1, -10.4], "rev-vdW-DF2": [-8.6, -9.4, -10.0, -10.3], "optB88-vdW": [-6.9, -8.1, -8.8, -9.3], "HSE06-D3(BJ)": [-6.2, -7.5, -8.3, -8.9], "ωB97M-V": [-6.9, -8.1, -8.8, -9.3], "spread": [2.6, 2.1, 1.8, 1.5]}}, "reactions": [{"equation": "Si–H* + SiH₃(NSi₂H₆) → Si–SiH₃* + disilazane", "vibrations": "calculated", "over_its_transition_state_from_the_bound_molecule": {"log10_prefactor_per_second_at_250_C": 11.9, "arrhenius_activation_energy_eV_at_250_C": {"r²SCAN+rVV10": 1.71, "rev-vdW-DF2": 1.58, "optB88-vdW": 1.7, "HSE06-D3(BJ)": 1.55, "ωB97M-V": 1.87}, "log10_rate_constant_per_second": {"r²SCAN+rVV10": [-8.5, -4.6, -1.9, 0.0], "rev-vdW-DF2": [-7.0, -3.4, -0.9, 0.9], "optB88-vdW": [-8.4, -4.5, -1.9, 0.0], "HSE06-D3(BJ)": [-6.6, -3.0, -0.6, 1.1], "ωB97M-V": [-10.4, -6.1, -3.2, -1.1], "spread": [3.8, 3.1, 2.6, 2.2]}}, "log10_reverse_rate_constant_per_second": {"r²SCAN+rVV10": [-4.6, -1.7, 0.2, 1.6], "rev-vdW-DF2": [-3.5, -0.9, 0.9, 2.2], "optB88-vdW": [-4.2, -1.4, 0.5, 1.9], "HSE06-D3(BJ)": [-3.7, -1.0, 0.8, 2.2], "ωB97M-V": [-5.0, -2.0, 0.0, 1.4], "spread": [1.5, 1.1, 0.9, 0.8]}, "desorption_of_its_by_product": "at once", "log10_chance_that_a_colliding_molecule_reacts_before_it_leaves": {"r²SCAN+rVV10": [-21.7, -18.5, -16.3, -14.7], "rev-vdW-DF2": [-19.9, -17.1, -15.2, -13.7], "optB88-vdW": [-19.7, -16.9, -15.0, -13.6], "HSE06-D3(BJ)": [-17.2, -14.9, -13.3, -12.1], "ωB97M-V": [-21.7, -18.5, -16.3, -14.8], "spread": [4.5, 3.6, 3.0, 2.7]}, "log10_rate_per_site_per_second_if_it_were_the_only_reaction": {"r²SCAN+rVV10": [-17.3, -14.2, -12.0, -10.5], "rev-vdW-DF2": [-15.6, -12.8, -10.9, -9.5], "optB88-vdW": [-15.3, -12.6, -10.7, -9.3], "HSE06-D3(BJ)": [-12.8, -10.5, -9.0, -7.8], "ωB97M-V": [-17.3, -14.2, -12.0, -10.5], "spread": [4.5, 3.7, 3.0, 2.7]}}, {"equation": "Si–H* + SiH₃(NSi₂H₆) → Si–NSi₂H₆* + SiH₄", "vibrations": "calculated and estimated", "over_its_transition_state_from_the_bound_molecule": {"log10_prefactor_per_second_at_250_C": 10.9, "log10_rate_constant_per_second": {"r²SCAN+rVV10": [-8.9, -5.1, -2.5, -0.7], "rev-vdW-DF2": [-7.9, -4.3, -1.8, -0.1], "optB88-vdW": [-9.1, -5.3, -2.7, -0.8], "HSE06-D3(BJ)": [-7.3, -3.8, -1.4, 0.3], "ωB97M-V": [-9.7, -5.7, -3.1, -1.1], "spread": [2.4, 1.9, 1.7, 1.4]}}, "log10_rate_per_site_per_second_if_it_were_the_only_reaction": {"r²SCAN+rVV10": [-17.7, -14.7, -12.6, -11.1], "rev-vdW-DF2": [-16.4, -13.7, -11.8, -10.4], "optB88-vdW": [-16.0, -13.3, -11.5, -10.1], "HSE06-D3(BJ)": [-13.5, -11.3, -9.8, -8.7], "ωB97M-V": [-16.6, -13.8, -11.9, -10.5], "spread": [4.2, 3.4, 2.8, 2.4]}}, {"equation": "SiH₃(NSi₂H₆) → SiH₃* + NSi₂H₆*, opening one of the face's Si–Si bonds", "note": "By r²SCAN+rVV10 at 350 °C its product mostly falls back, so its rate rests on the assumed further step, and would be higher if that is quicker.", "vibrations": "calculated and estimated", "over_its_transition_state_from_the_bound_molecule": {"log10_prefactor_per_second_at_250_C": 11.0, "log10_rate_constant_per_second": {"r²SCAN+rVV10": [-11.2, -7.0, -4.1, -2.0], "rev-vdW-DF2": [-9.9, -5.9, -3.2, -1.2], "optB88-vdW": [-10.8, -6.7, -3.8, -1.8], "HSE06-D3(BJ)": [-9.5, -5.6, -2.9, -1.0], "ωB97M-V": [-11.3, -7.0, -4.1, -2.0], "spread": [1.8, 1.4, 1.2, 1.0]}}, "log10_rate_per_site_per_second_if_it_were_the_only_reaction": {"r²SCAN+rVV10": [-20.0, -16.6, -14.7, -14.6], "rev-vdW-DF2": [-18.5, -15.3, -14.4, -14.4], "optB88-vdW": [-17.7, -14.7, -13.2, -13.3], "HSE06-D3(BJ)": [-15.7, -13.1, -12.1, -12.4], "ωB97M-V": [-18.2, -15.1, -13.3, -13.3], "spread": [4.3, 3.5, 2.6, 2.2]}}]}, "run_times": ["placing of the adsorbate's starts, by geometry alone: 3 s on 4 vCPUs (AMD EPYC).", "relaxations with a learned potential, and not DFT, 2 runs (93 atoms): 4 to 36 s each on one shared H100.", "anneals by molecular dynamics, and relaxations with a learned potential, and not DFT, 4 runs (83 to 93 atoms): 51 to 81 s each on one shared H100.", "search for poses with the learned potential PET-MAD-S 1.6.0 and D3 (93 atoms): 1,601 s on 16 vCPUs (AMD EPYC).", "r²SCAN+rVV10 relaxation, with the learned potential PET-MAD choosing the steps, 15 runs (80 to 93 atoms): 30 to 248 s each on 16 vCPUs (AMD EPYC, Intel Xeon).", "r²SCAN+rVV10 single point, with a search for lower electronic states, 20 runs (80 to 93 atoms): 46 to 226 s each on 16 vCPUs (AMD EPYC, Intel Xeon).", "r²SCAN+rVV10 relaxation of a molecule in the DFT code, with the learned potential PET-MAD choosing the steps, 3 runs (5 to 13 atoms): 24 to 54 s each on 8 vCPUs (AMD EPYC, Intel Xeon).", "r²SCAN+rVV10 single point of a molecule in the DFT code, with a search for lower electronic states, 3 runs (5 to 13 atoms): 27 to 48 s each on 8 vCPUs (AMD EPYC, Intel Xeon).", "search for the step's paths with the learned potential PET-MAD and D3(BJ), 4 runs (93 atoms): 1,784 to 3,807 s each on 16 vCPUs (AMD EPYC, Intel Xeon).", "first guesses at the step's saddles with the learned potential PET-MAD and D3(BJ), 4 runs (93 atoms): 182 to 435 s each on 16 vCPUs (AMD EPYC).", "searches for saddles and their ends with a learned potential, and not DFT, 12 runs (93 atoms): 6 to 281 s each on one shared H100.", "turning groups about their bonds, with no energies, 4 runs: 3 to 4 s each on 4 vCPUs (AMD EPYC, Intel Xeon).", "checks of the proposed structures with the learned potential PET-MAD and D3(BJ), 4 runs (93 atoms): 69 to 96 s each on 8 vCPUs (AMD EPYC).", "r²SCAN+rVV10 search for saddles and their ends in the DFT code, with the learned potential PET-MAD choosing the steps, 3 runs (93 atoms): 515 to 754 s each on 32 vCPUs (AMD EPYC, Intel Xeon).", "rev-vdW-DF2 single point of a molecule in the DFT code, with a search for lower electronic states, 3 runs (5 to 13 atoms): 19 to 73 s each on 8 vCPUs (AMD EPYC, Intel Xeon).", "optB88-vdW single point of a molecule in the DFT code, with a search for lower electronic states, 3 runs (5 to 13 atoms): 17 to 73 s each on 8 vCPUs (AMD EPYC, Intel Xeon).", "HSE06-D3(BJ) single point of a molecule in the DFT code, with a search for lower electronic states, 3 runs (5 to 13 atoms): 20 to 29 s each on 8 vCPUs (AMD EPYC).", "ωB97M-V single point of a molecule in the DFT code, with a search for lower electronic states, 3 runs (5 to 13 atoms): 55 to 57 s each on 8 vCPUs (AMD EPYC).", "rev-vdW-DF2 single point, with a search for lower electronic states, 2 runs (80 to 93 atoms): 31 to 64 s each on 16 vCPUs (AMD EPYC).", "optB88-vdW single point, with a search for lower electronic states, 2 runs (80 to 93 atoms): 44 to 68 s each on 16 vCPUs (AMD EPYC, Intel Xeon).", "HSE06-D3(BJ) single point, with a search for lower electronic states (80 atoms): 17 s on one H200.", "ωB97M-V single point, with a search for lower electronic states (80 atoms): 43 s on one H200.", "rev-vdW-DF2 single points on 4 structures in the DFT code, with a search for lower electronic states, 2 runs (93 atoms): 244 to 665 s each on 16 vCPUs (AMD EPYC, Intel Xeon).", "optB88-vdW single points on 4 structures in the DFT code, with a search for lower electronic states, 2 runs (93 atoms): 165 to 627 s each on 16 vCPUs (AMD EPYC, Intel Xeon).", "HSE06-D3(BJ) single points on 4 structures in the DFT code, with a search for lower electronic states, 2 runs (93 atoms): 1,141 to 1,963 s each on 16 vCPUs (AMD EPYC, Intel Xeon).", "ωB97M-V single points on 4 structures in the DFT code, with a search for lower electronic states, 2 runs (93 atoms): 3,854 to 4,716 s each on 16 vCPUs (AMD EPYC).", "rev-vdW-DF2 single points on 3 structures in the DFT code, with a search for lower electronic states (93 atoms): 126 s on 16 vCPUs (AMD EPYC).", "optB88-vdW single points on 3 structures in the DFT code, with a search for lower electronic states (93 atoms): 137 s on 16 vCPUs (AMD EPYC).", "HSE06-D3(BJ) single points on 3 structures in the DFT code, with a search for lower electronic states (93 atoms): 2,207 s on 16 vCPUs (Intel Xeon).", "ωB97M-V single points on 3 structures in the DFT code, with a search for lower electronic states (93 atoms): 3,270 s on 16 vCPUs (AMD EPYC).", "r²SCAN+rVV10 force constants by finite differences in the DFT code, 12 runs (80 to 93 atoms): 96 to 1,629 s each on 16 vCPUs (AMD EPYC, Intel Xeon).", "r²SCAN+rVV10 force constants by finite differences in the DFT code, 2 runs (10 to 13 atoms): 250 to 1,995 s each on 8 vCPUs (AMD EPYC, Intel Xeon).", "HSE06-D3(BJ) single point, with a search for lower electronic states (93 atoms): 626 s on 16 vCPUs (AMD EPYC).", "ωB97M-V single point, with a search for lower electronic states (93 atoms): 1,242 s on 16 vCPUs (AMD EPYC).", "single points of a molecule or a capped cluster in HSE06-D3(BJ), ωB97M-V, r²SCAN+rVV10, in a triple-zeta basis, in the DFT code, 12 runs (5 to 27 atoms): 6 to 75 s each on 8 vCPUs (AMD EPYC, Intel Xeon).", "CCSD(T) of a molecule or a capped cluster in a triple-zeta basis, with MP2 in a quadruple-zeta one, in the DFT code, 5 runs (5 to 17 atoms): 5 to 95 s each on 8 vCPUs (AMD EPYC, Intel Xeon).", "CCSD(T) of a molecule or a capped cluster in a triple-zeta basis, with MP2 in a quadruple-zeta one, in the DFT code, 7 runs (22 to 27 atoms): 204 to 953 s each on 16 vCPUs (AMD EPYC, Intel Xeon)."]}